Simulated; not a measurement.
{"formula": "VCoP", "space_group": "Pnma", "property": "magnetocrystalline anisotropy and orbital moments", "method": {"name": "r²SCAN with spin–orbit coupling, in the projected form, by second variation, summed by tetrahedra, without the spins' canting", "program": "dft", "known_error": "On 20 ferromagnetic metals in our tests, given their measured structures and orders, it had the measured easy direction for 16 and the anisotropy constant within a factor of two for 10, but another order can reverse its sign. r²SCAN has no unique form for spins that can tilt. On 60 random magnets with small cells, in the DFT code but with smearing, older PAW data and coarser k-meshes, the spin–orbit part in its multicollinear form, which we trust less, differed from the projected form's by a median of 21%, and had the other sign for 6."}, "notes": ["The anisotropy is for 0 K, and includes the dipolar energy. We haven't tested the orbital moments against measurements.", "The remaining notes are on the crystal's structure and ground state.", "r²SCAN can give a metal moments that are too large, or that the real one lacks, and can choose the wrong order."], "caution": "Some of these results are doubtful; see the notes after them.", "structure": {"cell": {"a": 5.818, "b": 3.545, "c": 6.621}, "sites": [["V", "4c", 0.0262, 0.25, 0.1728], ["Co", "4c", 0.1405, 0.25, 0.5619], ["P", "4c", 0.2661, 0.25, 0.8759]], "relaxed_in": "r²SCAN", "starting_structure": "a calculated one from the Materials Project"}, "values": {"anisotropy_constant_MJ_per_m3": 0.045, "anisotropy_energy_meV_per_magnetic_atom": 0.0095, "easy_axis": "b", "hard_axis": "a", "direction_is_clear_of_the_k_point_error": true, "orbital_moments_μB": {"spins along b": {"Co": 0.006}, "spins along c": {"Co": 0.007}}}, "ground_state": {"method": "r²SCAN", "program": "dft", "energy_above_hull_meV_per_atom": 0, "magnetic_order": "antiferromagnetic"}, "notes_on_the_results": {"notes": ["In the calculated order, spins are opposed in all of the V–V pairs at 2.91 Å and in all at 3.08 Å. The real crystal's pattern can be another.", "Spin–orbit coupling is added to the collinear state by second variation. In r²SCAN the spin moments within atomic spheres are V ±1.25, Co ±0.15 μB.", "The easiest direction is b. Spins along c cost 0.0095 meV per magnetic atom more, and along a, the hardest, 0.0491. The barrier between the first two is K = 0.045 MJ/m³, to within about 0.006 from the k-points and how they are summed.", "In meV per magnetic atom, the energy along c less that along b is made of +0.0045 from spin–orbit coupling in second variation with smearing, −0.0025 from removing the smearing and +0.0075 from the dipolar fields between the atoms (without a sample's shape). Half the change in each element's spin–orbit energy is V −0.0109, Co +0.0144, P +0.0007. That splits what two elements cause together equally between them, and would add up to the first part if second order were exact. The shares leave out what removing the smearing adds, so they are at best a rough guide to which element causes the anisotropy.", "Orbital moments are means over a site's atoms, projected on orthogonalised (Löwdin) atomic orbitals, in second variation, and positive where parallel to the atom's spin.", "The elements' parts nearly cancel, so second variation may be far off a self-consistent result.", "The dipolar part is summed over the spin density of the run without spin–orbit coupling. It leaves out each atom's field on itself, taking an atom to be all the points that lie nearest to it. With touching spheres as the atoms, it would be +0.0078 meV per magnetic atom, in place of +0.0075.", "In its projected form, r²SCAN sees the spin density only along the direction that is being tested, so a tilt of the spins away from that direction has no exchange field. Symmetry lets the spins cant when they lie along some of these directions. The projected form leaves out the energy of that canting, which can exceed the whole anisotropy, and reverse its sign.", "The finest k-mesh has 3,024 points. The directions' energies are summed on it by tetrahedra, which have no smearing but converge more slowly with the k-mesh. The density, the spin and orbital moments and the elements' shares have a Gaussian smearing of 0.1 eV. The PAW data and the cutoff, of 561 eV, are the defaults of the DFT code.", "The remaining notes are on the crystal's structure and ground state.", "The ground state's bands, in r²SCAN, touch or overlap only slightly, and that functional can close a real gap."]}, "run_times": {"this_property": ["r²SCAN single point (12 atoms, 378 k-points, spin-polarised): 1.9 min on 4 vCPUs (Intel Xeon).", "NumPy and SciPy, dipolar sum over the spin density: 10 s on 4 vCPUs (Intel Xeon).", "r²SCAN single point with force-theorem magnetic anisotropy, continued from the converged state (12 atoms, 378 k-points, 3,024-point k-mesh for the non-self-consistent bands, spin-polarised): 19 min on 4 vCPUs (Intel Xeon).", "Together these used 85 vCPU-minutes."]}}